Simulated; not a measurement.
{"subject": "Diffusion of one Al adatom on Al(111) with Ag in a quarter of its top layer", "series": ["Adatoms on Al(111) with Ag in a quarter of its top layer, in which the adatom changes", "Al adatoms on Al(111), with a solute in a quarter of its top layer, in which the solute changes"], "substrate": "The cell has Ag₄Al₆₀ and one adatom, in 11.28 × 11.28 Å at 60°, and is 22.4 Å high. It was cut from the fcc crystal (a = 3.990 Å in r²SCAN+rVV10), with close-packed rows along x, and its lowest 32 atoms are held. The added element's arrangement is a chosen model, p(2×2), and wasn't compared with others, such as mixed, clustered or misfitted ones. The clean slab was relaxed in each semilocal method, also from one random shake, which found nothing lower by over 0.02 eV. No other reconstruction was tried, whatever the real face does.", "method": {"r²SCAN+rVV10": "Plane-wave PAW in the DFT code, with a cutoff of 450 eV (the middle of a smooth one), 3 × 3 k-points centred on Γ, Gaussian smearing of 0.15 eV extrapolated to zero, and a dipole correction. Sites and saddles were run without spin, unless a test of each found a lower magnetic state. Each site and saddle is converged to 0.03 eV/Å on DFT's own forces, and each saddle's DFT curvature along its path is negative or nearly zero, unless a doubt says otherwise. Forces had an SCF tolerance of 1e-6 eV an atom, which is looser than the default. Each energy had the default, and the program's search for lower electronic states.", "PBEsol": "Converged in the same way at its own lattice constant (+0.6%), with a cutoff of 420 eV. Its points began at r²SCAN+rVV10's, and it had no search of its own for other sites or paths.", "RPBE": "Converged in the same way at its own lattice constant (+1.9%), with a cutoff of 420 eV. Its points began at r²SCAN+rVV10's, and it had no search of its own for other sites or paths.", "search": "The learned potential PET-MAD-S v1.6.0, corrected to this case's 51 r²SCAN+rVV10 points, proposed the structures. From 9 unlike places it found 3 sites and traced 3 paths between sites, and 6 exchanges with one surface atom, of which DFT followed the lowest if it came within about 0.6 eV of the hops. Every energy here is DFT's, but which sites a saddle joins, and the stability of each point in other directions, rest on that corrected potential.", "left_out": "The energies have no zero-point or thermal part, and no spin–orbit coupling. The cell is neutral, and the surface has no defects but those named."}, "known_errors": ["No measurement on a strained, capped, alloyed or partly covered metal was compared. Against 87 measured barriers on flat faces, mostly of metals, r²SCAN+rVV10's median error is 26% (0.08 eV), more often too high than too low, which misses our mark of 20%. Between cases that share an adatom or a substrate and differ by over 0.1 eV, it has the right order in 169 of 186 pairs, with a mean error of 47% of the mean difference. The measurements have errors too, and those of different laboratories sometimes differ severalfold. On the 67 that all three have, the median errors are 25% in r²SCAN+rVV10, 26% in PBEsol and 19% in RPBE.", "Against 26 measured adsorption energies of metal atoms, nearly all on metals, r²SCAN+rVV10's median error is 26% (0.53 eV; always guessing the measured median gives 15%), and it binds too strongly in 21. That misses our mark of 10%.", "A harder search from other starts, begun on another potential, was made for 24 random cases of this sort. It changed none of 31 barriers by over 0.03 eV, and 2 more had a value in only one of the searches. Rearranged structures are only met by chance, and it met one over 0.1 eV below the usual search's lowest in 1 of those cases. In one its lowest site was 1.6 eV (20%) higher.", "In 15 random cases on flat metals, two more layers with a finer k-mesh and more vacuum changed barriers by a mean of 0.01 eV (2% of their mean size) and at most 0.03 eV, and adsorption energies by a mean of 0.04 eV (1% or less of their mean size) and at most 0.14 eV. In 1 case the larger cell gave no barrier. In one more the two cells' lowest sites were unlike structures, 2.8 eV apart.", "In 11 random cases on flat metals, a wider cell changed barriers by a mean of 0.01 eV (3% of their mean size) and at most 0.07 eV, and adsorption energies by a mean of 0.04 eV (1% of their mean size) and at most 0.11 eV. In one more the two cells' lowest sites were unlike structures, 1.1 eV apart."], "meanings": "An adsorption energy is from the clean slab and the free atom, and is negative where the atom binds. A barrier for hopping is the highest saddle on the lowest route that was found from the adatom's lowest site to a copy of it, less that site's energy. A structure counts as rearranged, and not as a site, if an atom of the slab has left its place, or if the adatom lies over 2 Å below where it would touch the slab from above (by covalent radii). In an exchange the adatom takes a surface atom's place, and that atom becomes the adatom. Its barrier also counts from the lowest site.", "energies_eV": {"barrier for hopping, in the easiest direction": {"r²SCAN+rVV10": 0.239, "PBEsol": 0.168, "RPBE": 0.254}, "barrier for exchange with a surface atom": {"r²SCAN+rVV10": 0.486, "PBEsol": 0.432, "RPBE": 0.314}, "adsorption energy": {"r²SCAN+rVV10": -2.722, "PBEsol": -2.786, "RPBE": -2.287}}, "agreement_between_methods": ["The barrier for hopping spans 0.086 eV among these 3 methods, or 39% of their mean size.", "The adsorption energy spans 0.499 eV among these 3 methods, or 19% of their mean size.", "Of the easiest hop and exchange, the easiest hop is lower in r²SCAN+rVV10, PBEsol and RPBE.", "They agree on the sign of each energy that more than one of them gives."], "rates_per_second": {"about": "At 25, 100, 250 and 400 °C, for crossing one copy of that saddle from the site that its barrier counts from, by transition-state theory with no tunnelling or recrossing. Every method takes r²SCAN+rVV10's prefactors, which treat the adatom alone, on a held slab, as a quantum harmonic oscillator. The prefactors haven't been checked against measurements, and an error of 0.1 eV in a barrier changes a rate 49-fold at 25 °C and 5.6-fold at 400 °C.", "hopping, in the easiest direction": {"prefactor": "4.8e12, 4.7e12, 4.7e12, 4.7e12 (from vibrations of 4.0, 4.0 and 6.6 THz at the site, and 3.7 and 6.1 THz across the saddle)", "note": "The barrier is under 3 kT from 400 °C in PBEsol. The motion is then no longer by separate hops, and the rate is only a scale.", "r²SCAN+rVV10": "4.4e8, 2.8e9, 2.3e10, 7.6e10", "PBEsol": "6.9e9, 2.6e10, 1.1e11, 2.6e11", "RPBE": "2.4e8, 1.8e9, 1.7e10, 5.9e10", "fastest_over_slowest": "28, 15, 6.7, 4.4"}, "exchange with a surface atom": {"prefactor": "4.8e12, 4.7e12, 4.7e12, 4.7e12 (assumed to be that for hopping in the easiest direction, so these rates may be tenfold off or more)", "r²SCAN+rVV10": "2.9e4, 1.3e6, 9.8e7, 1.1e9", "PBEsol": "2.4e5, 6.9e6, 3.2e8, 2.7e9", "RPBE": "2.4e7, 2.7e8, 4.4e9, 2.1e10", "fastest_over_slowest": "8.1e2, 2.1e2, 45, 19"}}, "routes_in_r²SCAN+rVV10": {"barrier for hopping, in the easiest direction": "Routes of this height span the whole plane. On the corrected potential one of them has 3 moves, of 2.5, 0.6 and 2.5 Å, and advances by (-2.8, 4.9) Å.", "barrier for exchange with a surface atom": "On the corrected potential the Ag atom that is pushed out ends 4.3 Å from where the adatom was."}, "sites_and_saddles_in_r²SCAN+rVV10": {"lowest site": {"place": "an hcp hollow (above an atom of the second layer)", "nearest_neighbours_A": "3 Al at 2.66", "height_over_the_clean_slab's_outermost_atom_A": 2.01, "most_displaced_atom_of_the_slab": "Al, by 0.08 Å", "adatom's_Hirshfeld_moment_muB": 0.0, "change_in_the_work_function_eV": 0.1, "atoms_around_the_adatom_A": "Al 0.00 0.00 0.00; Al -1.47 0.85 -2.05; Al 0.00 -1.69 -2.05; Al 1.47 0.85 -2.05; Ag 0.00 3.32 -2.00; Ag 2.87 -1.66 -2.00; Ag -2.88 -1.66 -2.00"}, "saddle of the hop": {"energy_over_the_lowest_site_eV": 0.239, "place": "0.2 Å from an fcc hollow (above no atom of the second layer)", "nearest_neighbours_A": "1 Al at 2.65, 1 Ag at 2.68, 1 Al at 2.74", "height_over_the_clean_slab's_outermost_atom_A": 2.02, "most_displaced_atom_of_the_slab": "Ag, by 0.17 Å", "adatom's_Hirshfeld_moment_muB": 0.0, "change_in_the_work_function_eV": 0.11, "adatom's_rough_share_of_the_motion_along_the_path": 0.7, "atoms_around_the_adatom_A": "Al 0.00 0.00 0.00; Al -1.30 -0.97 -2.10; Ag 0.25 1.74 -2.02; Al 1.61 -0.89 -2.03; Al -2.59 1.56 -2.05; Al 0.20 -3.32 -2.07; Al 3.04 1.59 -2.09"}, "saddle of the exchange": {"energy_over_the_lowest_site_eV": 0.486, "nearest_neighbours_A": "1 Ag at 2.44, 2 Al at 2.59", "height_over_the_clean_slab's_outermost_atom_A": 1.5, "most_displaced_atom_of_the_slab": "Ag, by 2.03 Å, with its neighbours 1 Al at 2.44, 1 Al at 2.54, 1 Al at 2.55 Å", "adatom's_Hirshfeld_moment_muB": 0.0, "change_in_the_work_function_eV": 0.02, "adatom's_rough_share_of_the_motion_along_the_path": 0.45, "atoms_around_the_adatom_A": "Al 0.00 0.00 0.00; Ag -0.03 -2.44 0.08; Al 1.47 1.43 -1.58; Al -1.48 1.43 -1.57; Al 2.60 -1.13 -1.46; Al -2.60 -1.14 -1.46; Al 0.00 0.44 -3.80; Al -0.01 3.84 -1.61"}, "end of the exchange": {"nearest_neighbours_A": "1 Ag at 2.58, 2 Al at 2.77", "height_over_the_clean_slab's_outermost_atom_A": 0.01, "most_displaced_atom_of_the_slab": "Ag, by 2.54 Å, with its neighbours 3 Al at 2.58 Å", "place": "in the place of the atom that it pushed out", "adatom's_Hirshfeld_moment_muB": 0.0, "change_in_the_work_function_eV": -0.15, "atoms_around_the_adatom_A": "Al 0.00 0.00 0.00; Ag -1.50 -0.86 1.92; Al 1.36 2.41 -0.07; Al 2.77 -0.03 -0.07; Al -1.48 2.41 -0.06; Al 1.35 -2.49 -0.06; Al -0.07 1.59 -2.37; Al 1.34 -0.86 -2.37; Al -1.49 -0.86 -2.30; Al -1.46 -2.56 -0.03; Al -2.95 0.01 -0.03; Al 2.74 1.58 -2.41; Al -2.88 1.58 -2.40; Al -0.07 -3.29 -2.40"}, "other site 1": {"energy_over_the_lowest_site_eV": 0.081, "place": "an fcc hollow (above no atom of the second layer)", "nearest_neighbours_A": "3 Al at 2.68", "height_over_the_clean_slab's_outermost_atom_A": 2.03, "most_displaced_atom_of_the_slab": "Al, by 0.06 Å", "adatom's_Hirshfeld_moment_muB": 0.0, "change_in_the_work_function_eV": 0.11, "atoms_around_the_adatom_A": "Al 0.00 0.00 0.00; Al 0.00 1.69 -2.08; Al -1.46 -0.85 -2.07; Al 1.47 -0.85 -2.07; Ag -2.86 1.65 -2.06; Ag 2.86 1.65 -2.06; Ag 0.00 -3.31 -2.06"}, "other site 2": {"energy_over_the_lowest_site_eV": 0.181, "place": "0.4 Å from an hcp hollow (above an atom of the second layer)", "nearest_neighbours_A": "1 Al at 2.62, 1 Ag at 2.63, 1 Al at 2.74", "height_over_the_clean_slab's_outermost_atom_A": 1.93, "most_displaced_atom_of_the_slab": "Ag, by 0.27 Å", "adatom's_Hirshfeld_moment_muB": 0.0, "change_in_the_work_function_eV": 0.1, "atoms_around_the_adatom_A": "Al 0.00 0.00 0.00; Al -1.60 0.47 -2.02; Ag 1.67 0.51 -1.96; Al -0.02 -1.97 -1.91; Al -0.01 2.78 -1.91; Al 2.84 -2.01 -1.99; Al -2.89 -2.03 -2.00"}}, "clean_surface": {"work_function_eV": {"r²SCAN+rVV10": 4.12, "PBEsol": 4.1, "RPBE": 3.95}, "top_layer's_d_band_centre_from_the_Fermi_level_eV": {"r²SCAN+rVV10": {"Ag": -5.3}}}, "free_atom": {"moment_muB": {"r²SCAN+rVV10": 1.0, "PBEsol": 1.0, "RPBE": 1.0}}, "run_times": ["r²SCAN+rVV10 relaxation of a bulk metal in the DFT code (1 atoms): 7 s on 8 vCPUs (AMD EPYC).", "r²SCAN+rVV10 relaxation of a clean slab (64 atoms): 106 s on 16 vCPUs (AMD EPYC).", "search for sites and paths on the learned potential PET-MAD-S v1.6.0 (65 atoms): 406 s on 8 vCPUs (AMD EPYC).", "r²SCAN+rVV10 single points that steer the search in the DFT code, 6 runs (65 atoms): 21 to 135 s each on 16 vCPUs (AMD EPYC, AMD EPYC 9755, Intel Xeon).", "search for sites and paths on the learned potential PET-MAD-S v1.6.0, corrected to the DFT points so far, 6 runs (65 atoms): 336 to 697 s each on 8 vCPUs (AMD EPYC).", "r²SCAN+rVV10 points that settle a minimum, and its search for lower states, in the DFT code, 5 runs (65 atoms): 278 to 499 s each on 16 vCPUs (AMD EPYC, Intel Xeon).", "r²SCAN+rVV10 points that settle a saddle, and its search for lower states, in the DFT code, 4 runs (65 atoms): 222 to 1,008 s each on 16 vCPUs (AMD EPYC, Intel Xeon).", "r²SCAN+rVV10 single point of a clean slab, with the search for lower states, in the DFT code (64 atoms): 241 s on 16 vCPUs (AMD EPYC 9755).", "r²SCAN+rVV10 states of a free atom in the DFT code (1 atoms): 222 s on 8 vCPUs (AMD EPYC).", "r²SCAN+rVV10 single points for the adatom's vibrations in the DFT code, 2 runs (65 atoms): 80 to 100 s each on 16 vCPUs (Intel Xeon).", "PBEsol relaxation of a bulk metal in the DFT code (1 atoms): 5 s on 8 vCPUs (AMD EPYC).", "PBEsol relaxation of a clean slab, 2 runs (64 atoms): 19 to 234 s each on 16 vCPUs (AMD EPYC, Intel Xeon).", "PBEsol single point of a clean slab, with the search for lower states, in the DFT code (64 atoms): 119 s on 16 vCPUs (AMD EPYC 9755).", "PBEsol states of a free atom in the DFT code (1 atoms): 65 s on 8 vCPUs (AMD EPYC).", "PBEsol points that settle a minimum, and its search for lower states, in the DFT code, 3 runs (65 atoms): 73 to 177 s each on 16 vCPUs (AMD EPYC, Intel Xeon).", "PBEsol points that settle a saddle, and its search for lower states, in the DFT code, 3 runs (65 atoms): 180 to 213 s each on 16 vCPUs (Intel Xeon).", "RPBE relaxation of a bulk metal in the DFT code (1 atoms): 6 s on 8 vCPUs (AMD EPYC).", "RPBE relaxation of a clean slab, 2 runs (64 atoms): 39 to 55 s each on 16 vCPUs (AMD EPYC, Intel Xeon).", "RPBE single point of a clean slab, with the search for lower states, in the DFT code (64 atoms): 127 s on 16 vCPUs (AMD EPYC 9755).", "RPBE states of a free atom in the DFT code (1 atoms): 41 s on 8 vCPUs (AMD EPYC).", "RPBE points that settle a minimum, and its search for lower states, in the DFT code, 3 runs (65 atoms): 127 to 197 s each on 16 vCPUs (Intel Xeon).", "RPBE points that settle a saddle, and its search for lower states, in the DFT code, 3 runs (65 atoms): 103 to 256 s each on 16 vCPUs (AMD EPYC, Intel Xeon)."]}